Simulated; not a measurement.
{"series": "Capture at the levels of Li_Al–Zn_Al in wurtzite AlN", "what_changes": "the charge", "about": "These values are gathered from the members' own records, and the series may have further members that aren't given here. A pair of members is compared in the methods that have both. The methods disagree on it if two put it in opposite orders, each by more than any stated margin, and it's otherwise too close to tell if one is within that margin. Signs are counted likewise. A percentage is null where the mean size is within the margin. Agreement between methods doesn't show that they're right.", "quantities": [{"quantity": "the level above the valence band, in eV", "methods_and_checks": ["DFT, in supercells of 120 to 224 sites, with the screened hybrid HSE06, r²SCAN with 1/ε∞ of exact exchange (DD-r²SCAN), the middle-range hybrid HISS and plain r²SCAN. Each has its own band edges and its own curves, along the line between the two charges' minima. A small v is a vacancy. HSE06's levels passed their lab check, missing 55 measured ones, mostly in Si, Ge and GaN, by 0.13 eV on average (10% of the gap), while HISS's and r²SCAN's failed it. HSE06's differences within a host missed by 0.14 eV, nearly their own mean size, its only three in oxides were about 0.4 eV too shallow, and no gate oxide or silicon nitride was checked."], "members": [{"member": "(+1/0)", "note": "Its own record has further notes. It's outside the gap in r²SCAN. The search for starts, in HSE06 or r²SCAN, met a state well under its own lowest Li_Al–Zn_Al(+1), at this charge or another, in which the host had rearranged further or another defect had formed. That state wasn't taken as a start.", "HSE06": 0.41, "DD-r²SCAN": 0.97, "HISS": 0.92}, {"member": "(0/-1)", "note": "Its own record has further notes.", "HSE06": 0.87, "DD-r²SCAN": 1.4, "HISS": 1.32}, {"member": "(-1/-2)", "note": "Its own record has further notes.", "HSE06": 1.65, "DD-r²SCAN": 2.19, "HISS": 2.13, "r²SCAN": 1.2}, {"member": "(-2/-3)", "note": "Its own record has further notes.", "HSE06": 2.76, "DD-r²SCAN": 3.33, "HISS": 3.27, "r²SCAN": 2.29}]}, {"quantity": "the mean of the two charges' relaxation energies, in eV"}, {"quantity": "the classical barrier to capturing an electron, in eV, where the level is in the gap and the curves give one under 2.5", "methods_and_checks": ["DFT, in supercells of 120 to 224 sites, with the screened hybrid HSE06, r²SCAN with 1/ε∞ of exact exchange (DD-r²SCAN), the middle-range hybrid HISS and plain r²SCAN. Each has its own band edges and its own curves, along the line between the two charges' minima. A small v is a vacancy. These missed their lab check: half of 16 in HSE06 were 0.12 to 2.3 eV where the measured activation energy is under 0.09, so a high one doesn't show that the real capture is slow."], "members": [{"member": "(+1/0)", "note": "Its own record has further notes. HSE06's is over 2.5."}, {"member": "(0/-1)", "note": "Its own record has further notes. HSE06's is over 2.5."}, {"member": "(-1/-2)", "note": "Its own record has further notes. HSE06's rests on an extended curve."}, {"member": "(-2/-3)", "note": "Its own record has further notes."}]}, {"quantity": "the classical barrier to capturing a hole, in eV, where the level is in the gap and the curves give one under 2.5", "methods_and_checks": ["DFT, in supercells of 120 to 224 sites, with the screened hybrid HSE06, r²SCAN with 1/ε∞ of exact exchange (DD-r²SCAN), the middle-range hybrid HISS and plain r²SCAN. Each has its own band edges and its own curves, along the line between the two charges' minima. A small v is a vacancy. These missed their lab check: half of 16 in HSE06 were 0.12 to 2.3 eV where the measured activation energy is under 0.09, so a high one doesn't show that the real capture is slow."], "members": [{"member": "(+1/0)", "note": "Its own record has further notes. DD-r²SCAN's rests on an extended curve.", "HSE06": 0.04, "DD-r²SCAN": 0.0, "HISS": 0.0}, {"member": "(0/-1)", "note": "Its own record has further notes. HSE06's, HISS's and r²SCAN's rest on an extended curve.", "HSE06": 0.02, "HISS": 0.04, "r²SCAN": 0.01}, {"member": "(-1/-2)", "note": "Its own record has further notes. HSE06's, DD-r²SCAN's and HISS's rest on an extended curve."}, {"member": "(-2/-3)", "note": "Its own record has further notes. HSE06's is 1.8 to over 2.5, by where the extension begins. In HSE06 the range of the hole's barrier includes an extension from a point at which two orbitals seem to mix, which tends to be too high."}]}]}